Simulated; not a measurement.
{"formula": "Ba2Co(OH)6", "space_group": "P2_1/c", "property": "electronic permittivity and Born charges", "method": {"name": "HSE06 perturbation theory, with the ions held, on the structure from r²SCAN+U (U = 2.3 eV on Co), in its magnetic order", "program": "dft", "known_error": "In our tests of HSE06 on 15 magnetic insulators, beside four in which it gave no value or didn't finish, the electronic permittivity was typically 6% from the measured one, and no crystal's mean error was much over 10%, except in two compounds of Eu, whose values were 20 and 51% too high, but no tested crystal was molecular or hydrogen-bonded."}, "notes": ["The indices and the reflectance, at normal incidence, hold well below the gap and above the vibrations, and the polarisability is by Clausius and Mossotti's relation. A single permittivity is a mean over directions, and the single index and the reflectance follow from the mean electronic permittivity. The principal indices are listed lowest first, and the birefringence is their spread.", "Tensors have x along a and y in the plane of a and b, and a Born tensor is that of the atom at its site's listed position, with a row for each direction of the field. An element's sites are numbered in the structure's order.", "The structure's stability wasn't tested in HSE06.", "The remaining notes are on the crystal's structure and ground state.", "In our tests on oxides, the gap in r²SCAN with a U missed measured ones by 0.5 eV on average, and was about as often too wide as too narrow.", "r²SCAN+U can choose the wrong magnetic order, or give one to a crystal that really has none."], "structure": {"cell": {"a": 5.984, "b": 6.295, "c": 10.349, "beta": 124.94}, "sites": [["Ba", "4e", 0.2694, 0.0602, 0.7474], ["Co", "2a", 0, 0, 0], ["O", "4e", 0.1645, 0.0137, 0.2433], ["O", "4e", 0.2184, 0.7263, 0.0352], ["O", "4e", 0.3499, 0.2111, 0.0425], ["H", "4e", 0.2739, 0.1733, 0.4675], ["H", "4e", 0.3217, 0.5753, 0.8114], ["H", "4e", 0.3106, 0.7219, 0.9832]], "relaxed_in": "r²SCAN+U (U = 2.3 eV on Co)", "starting_structure": "a measured one from the Crystallography Open Database"}, "values": {"electronic_permittivity": 3.0, "refractive_index": 1.73, "principal_refractive_indices": [1.726, 1.735, 1.739], "birefringence": 0.012, "reflectance_below_the_gap": 0.072, "electronic_polarisability_Å3_per_formula_unit": 15.3, "electronic_permittivity_tensor": [[3.02, 0, 0], [0, 2.98, 0], [0, 0, 3.01]], "born_charges_e": [{"site": "Ba", "mean": 2.66, "tensor": [[2.66, -0.09, 0], [-0.11, 2.65, -0.1], [0.02, -0.08, 2.66]]}, {"site": "Co", "mean": 2.09, "tensor": [[2.01, -0.01, -0.02], [-0.07, 2.13, 0.06], [0.07, 0.04, 2.14]]}, {"site": "O1", "mean": -1.61, "tensor": [[-1.6, -0.14, 0.13], [-0.12, -1.54, -0.07], [0.13, -0.02, -1.7]]}, {"site": "O2", "mean": -1.56, "tensor": [[-1.46, 0, -0.2], [0.02, -1.67, 0.03], [-0.21, 0, -1.55]]}, {"site": "O3", "mean": -1.68, "tensor": [[-1.8, -0.12, 0.09], [-0.09, -1.58, -0.13], [0.05, -0.17, -1.66]]}, {"site": "H1", "mean": 0.39, "tensor": [[0.34, 0, -0.1], [-0.02, 0.36, 0], [-0.11, 0, 0.47]]}, {"site": "H2", "mean": 0.39, "tensor": [[0.38, 0.07, 0.06], [0.08, 0.42, 0.09], [0.07, 0.09, 0.37]]}, {"site": "H3", "mean": 0.37, "tensor": [[0.46, 0.06, 0.03], [0.05, 0.3, 0.06], [0.03, 0.07, 0.34]]}]}, "ground_state": {"method": "r²SCAN+U", "program": "dft", "energy_above_hull_meV_per_atom": 0, "magnetic_order": "antiferromagnetic"}, "run_times": {"this_property": ["HSE06 single point (30 atoms, 8 k-points, spin-polarised): 19 s on 16 vCPUs (AMD EPYC).", "HSE06 DFPT permittivity and Born charges with their ground state (30 atoms, 8 k-points, further k-points of its own for the field's response, spin-polarised): 8.8 min on 16 vCPUs (Intel Xeon).", "Together these used 2.4 vCPU-hours."]}}